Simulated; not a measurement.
{"material": "amorphous SiO₂/largely crystalline HfO₂ with an oxide layer of Ba, at 10.9×10¹⁴ cations/cm²", "family": "thinner and thicker dipole layers between amorphous silica and largely crystalline hafnia", "design": {"dopant": "Ba", "codopant": null, "share": 50, "cations": 12}, "added_cations_1e14_per_cm2": {"Ba": 10.88}, "method": "Learned potentials made this structure. NEP89 quenched the two films, and PET-MAD relaxed them, and then, with every mass set to 25 u, melted the middle of the stack at 5000 K, held it at 3200 K for 4.5 ps, cooled it to 1400 K in 9 ps and then to 100 K, and relaxed it. r²SCAN at 500 eV (PAW, Γ point, dipole correction) then relaxed it for up to 12 steps, towards 0.12 eV/Å. Atoms tagged 0 stayed where the potentials put them, and those tagged 2 moved as one body. The undoped stacks' and crystalline oxides' values were calculated beforehand in the DFT code, with the same PAW files. A threshold shift is the vacuum step of a blank, which is the same stack with a layer of HfO₂, less this stack's. The blank's layer has as many cations as this one. What HSE06 adds to the blank is taken from a blank with eight. No cell was tested for whether bonds still join the silica to the hafnia.", "check_against_measurements": "At this dose the method failed its check. With La, Al and Y, mean shifts from the blank were 0.37 V off, where predicting no shift gives 0.29, though the three came out in the measured order. From the stack with no layer, which wasn't the check's zero, they were 0.20 V off. The measured values were interpolated or scaled from other doses, and the other elements and quantities are unchecked at this one. No measured shift was compared for Ba.", "limits": "There is no silicon channel, gate metal or fixed charge, and the layer was put at the interface by hand. The potentials have no explicit long-range electrostatics. PET-MAD's energies favour large dipoles more than r²SCAN's do, so it probably exaggerates differences between layers. The slab's free faces can set its gap. The melt's height is fixed by an assumed volume for each oxide, which the added thickness mostly repeats.", "note": "This is one small glass. Its step scatters from glass to glass by 0.6 to 1.2 V, depending on the layer, so only the mean of many is a prediction. A state's shares are as the DFT code divides it among the atoms, and another division would give other shares.", "zero_of_the_shifts": "The blank only adds HfO₂ to HfO₂, which should shift nothing, yet its vacuum step lies 0.41 ± 0.05 V from that of the stack with no layer, for an unknown cause. So the zero of these shifts is unsure by about that much, and those from the blank were mostly more negative than the measured ones.", "threshold_shift_of_all_cells_V": {"mean": -1.905, "standard_error": 0.092, "cells": 128, "mean_from_the_stack_with_no_layer": -1.495}, "r2SCAN": {"vacuum_step_hafnia_less_silica_eV": -1.064, "slab_gap_eV": 3.836, "highest_filled_state_shares": {"O": 0.93, "Si": 0.03, "Hf": 0.0, "Ba": 0.04}, "lowest_empty_state_shares": {"O": 0.4, "Si": 0.0, "Hf": 0.6, "Ba": 0.0}, "threshold_shift_V": -0.405, "largest_force_left_eV_per_angstrom": 0.809, "dopants": {"Ba": {"effective_coordination_number": 5.61, "oxygen_bond_angstrom": 2.692, "share_of_its_oxygens_on_Si": 0.53, "share_of_its_oxygens_on_Hf": 0.47}}, "Si_O_Si_bridges": 42, "oxygens_on_one_Si": 13, "O_O_bonds": 0}, "structure_from_the_learned_potentials": {"cell_angstrom": [10.5, 10.5, 32.0], "elements": "O O Si O O O O O O O Si O O O Si Si O O Si Si O O Si Si O O Si O Si Si O Si Si Si Si Si O Si Si O Si O Si O O O O O Si O O O O O O Si O O O O O O O Si O O Si O O O O O O Hf Hf Hf O O O Hf O O O O O Hf O O O Hf Hf Hf O O O Hf O O O O O Hf O O O O O O O Hf O O O O Hf O Hf O O Hf Hf O O O Hf O O O O O Hf O Hf Hf Hf Hf O Hf O O O Hf O Hf O O Ba Ba O O O Ba Ba Ba O Ba O Ba Ba Ba Ba O O O Ba Ba O O", "tags": "101000101101001011110110100000111000111111111010111100001000001000010111221122212111221111121222212112122121221211111212211122222221111211122221111111111111111111111111", "positions_angstrom": [[8.444, 8.519, 10.422], [10.096, 2.97, 6.421], [0.797, 10.033, 11.633], [10.276, 7.886, 8.545], [8.275, 9.634, 7.901], [0.673, 5.413, 7.663], [8.534, 5.112, 10.607], [6.567, 9.819, 5.756], [1.165, 6.397, 10.108], [0.628, 1.108, 12.188], [7.968, 6.648, 6.77], [6.182, 9.169, 11.197], [10.433, 0.871, 7.966], [6.603, 4.826, 8.762], [7.198, 7.925, 11.315], [10.237, 1.318, 6.411], [4.233, 0.103, 11.21], [8.311, 6.674, 15.332], [9.816, 2.0, 12.631], [1.753, 5.202, 11.031], [8.426, 7.992, 5.915], [3.457, 2.45, 11.61], [7.488, 7.718, 14.417], [3.906, 7.888, 8.32], [4.346, 8.002, 12.525], [9.047, 0.356, 5.787], [1.273, 0.52, 8.797], [5.052, 3.951, 6.941], [8.095, 9.594, 6.288], [8.754, 8.41, 8.853], [5.99, 7.822, 14.977], [4.484, 8.976, 11.279], [3.107, 2.766, 10.054], [2.573, 0.771, 6.257], [4.541, 2.48, 7.392], [5.128, 10.182, 6.422], [2.116, 9.271, 11.961], [2.537, 9.935, 17.691], [9.418, 10.017, 13.807], [8.161, 9.246, 14.542], [6.916, 5.106, 10.331], [6.193, 4.026, 11.231], [4.128, 1.184, 12.446], [2.814, 4.356, 10.061], [2.354, 5.625, 12.421], [2.347, 10.496, 7.693], [10.116, 3.016, 13.806], [4.578, 6.407, 8.172], [9.594, 3.914, 10.434], [0.489, 4.171, 11.158], [7.614, 7.434, 12.801], [9.084, 2.569, 11.241], [7.896, 7.128, 8.339], [5.435, 1.147, 7.103], [3.135, 2.264, 6.596], [9.962, 4.317, 7.384], [8.714, 0.884, 13.182], [4.354, 2.448, 8.998], [2.32, 7.533, 8.082], [6.473, 6.124, 6.413], [8.878, 5.3, 6.66], [1.109, 0.936, 5.576], [4.054, 8.421, 9.818], [0.96, 6.769, 8.557], [9.624, 3.639, 8.83], [4.681, 8.892, 7.307], [5.628, 5.337, 7.564], [1.882, 1.87, 9.483], [3.78, 10.468, 5.498], [10.071, 9.284, 12.491], [3.55, 0.129, 18.898], [0.676, 10.107, 9.991], [5.812, 5.72, 24.492], [7.067, 2.218, 26.073], [5.934, 5.619, 22.258], [5.991, 2.348, 22.428], [8.535, 5.722, 24.678], [5.813, 2.218, 24.491], [5.775, 0.469, 26.448], [4.692, 3.424, 17.438], [5.773, 7.474, 26.448], [2.325, 9.784, 21.583], [7.788, 0.817, 19.468], [8.882, 7.558, 18.73], [0.52, 3.97, 26.44], [9.651, 7.47, 24.966], [6.309, 4.536, 17.467], [1.827, 7.318, 22.358], [5.109, 7.564, 22.695], [3.324, 3.994, 20.965], [8.813, 0.34, 21.155], [7.069, 9.216, 26.073], [7.093, 3.914, 22.092], [3.287, 2.221, 24.687], [5.815, 9.215, 24.49], [9.65, 3.97, 24.965], [0.521, 0.469, 26.44], [10.114, 9.266, 20.711], [8.537, 9.219, 24.679], [4.586, 3.918, 22.832], [7.263, 0.78, 22.402], [4.399, 7.473, 24.978], [9.785, 7.43, 22.764], [8.216, 7.468, 26.496], [2.962, 3.97, 26.5], [5.231, 9.746, 20.562], [5.774, 3.972, 26.448], [2.207, 2.067, 21.052], [8.214, 3.97, 26.492], [1.812, 9.219, 26.073], [9.902, 3.974, 22.859], [0.52, 7.47, 26.44], [6.58, 9.56, 17.58], [9.888, 2.071, 20.765], [6.016, 9.391, 22.394], [3.378, 3.616, 18.918], [0.569, 2.428, 22.392], [0.563, 5.714, 24.484], [4.718, 5.422, 20.728], [1.813, 5.718, 26.072], [7.068, 5.72, 26.073], [7.714, 9.017, 21.499], [4.62, 0.499, 22.814], [2.077, 8.431, 18.136], [9.65, 0.471, 24.967], [3.285, 9.222, 24.687], [2.961, 0.47, 26.502], [3.286, 5.722, 24.686], [0.56, 2.218, 24.485], [8.216, 0.468, 26.495], [4.401, 0.471, 24.979], [10.162, 0.454, 22.829], [8.818, 7.456, 20.719], [0.727, 8.983, 22.418], [3.577, 0.605, 20.923], [4.401, 3.972, 24.976], [3.334, 9.956, 16.296], [5.954, 0.315, 18.83], [1.908, 4.005, 22.541], [0.562, 9.215, 24.485], [8.533, 2.219, 24.679], [1.814, 2.219, 26.072], [2.959, 7.47, 26.501], [0.703, 5.642, 22.219], [6.437, 6.622, 10.709], [5.614, 1.58, 12.91], [2.464, 8.438, 14.168], [5.579, 0.067, 15.162], [5.619, 1.677, 17.444], [7.175, 6.388, 20.908], [9.938, 5.777, 20.632], [1.748, 1.869, 15.038], [8.509, 4.13, 15.557], [8.052, 3.967, 19.654], [0.003, 10.248, 14.957], [0.584, 6.213, 18.291], [5.012, 2.157, 20.665], [6.587, 7.037, 17.45], [6.707, 1.417, 10.684], [3.409, 7.609, 20.357], [9.427, 9.692, 17.372], [3.347, 0.614, 13.71], [9.823, 4.117, 17.608], [1.96, 5.372, 20.445], [4.73, 5.36, 12.902], [1.006, 2.585, 18.693], [1.222, 0.415, 17.588], [3.679, 3.527, 15.837]]}, "structure_after_r2SCAN": {"cell_angstrom": [10.5, 10.5, 32.0], "elements": "O O Si O O O O O O O Si O O O Si Si O O Si Si O O Si Si O O Si O Si Si O Si Si Si Si Si O Si Si O Si O Si O O O O O Si O O O O O O Si O O O O O O O Si O O Si O O O O O O Hf Hf Hf O O O Hf O O O O O Hf O O O Hf Hf Hf O O O Hf O O O O O Hf O O O O O O O Hf O O O O Hf O Hf O O Hf Hf O O O Hf O O O O O Hf O Hf Hf Hf Hf O Hf O O O Hf O Hf O O Ba Ba O O O Ba Ba Ba O Ba O Ba Ba Ba Ba O O O Ba Ba O O", "tags": "101000101101001011110110100000111000111111111010111100001000001000010111221122212111221111121222212112122121221211111212211122222221111211122221111111111111111111111111", "positions_angstrom": [[8.345, 8.604, 10.384], [10.096, 2.97, 6.421], [1.013, 9.888, 11.491], [10.276, 7.886, 8.545], [8.275, 9.634, 7.901], [0.673, 5.413, 7.663], [8.479, 4.989, 10.671], [6.567, 9.819, 5.756], [1.148, 6.391, 10.113], [0.747, 0.935, 12.05], [7.968, 6.648, 6.77], [6.095, 9.062, 11.428], [10.433, 0.871, 7.966], [6.603, 4.826, 8.762], [7.159, 7.873, 11.299], [10.237, 1.318, 6.411], [4.302, 0.138, 11.164], [9.163, 6.471, 14.948], [9.82, 1.715, 12.387], [1.722, 5.181, 11.028], [8.426, 7.992, 5.915], [3.484, 2.472, 11.634], [8.015, 7.309, 14.227], [3.906, 7.888, 8.32], [4.289, 8.035, 12.717], [9.047, 0.356, 5.787], [1.273, 0.52, 8.797], [5.052, 3.951, 6.941], [8.095, 9.594, 6.288], [8.754, 8.41, 8.853], [6.55, 6.991, 14.814], [4.239, 8.969, 11.372], [3.126, 2.753, 10.069], [2.573, 0.771, 6.257], [4.541, 2.48, 7.392], [5.128, 10.182, 6.422], [2.385, 9.141, 11.698], [2.606, 9.593, 17.192], [9.542, 9.773, 13.565], [8.364, 8.95, 14.354], [6.867, 5.042, 10.349], [6.137, 3.952, 11.227], [4.201, 1.193, 12.426], [2.76, 4.327, 10.055], [2.322, 5.644, 12.415], [2.347, 10.496, 7.693], [9.973, 2.714, 13.596], [4.578, 6.407, 8.172], [9.579, 3.853, 10.427], [0.446, 4.165, 11.191], [7.934, 7.242, 12.585], [9.153, 2.378, 11.036], [7.896, 7.128, 8.339], [5.435, 1.147, 7.103], [3.135, 2.264, 6.596], [9.962, 4.317, 7.384], [8.768, 0.485, 12.74], [4.354, 2.448, 8.998], [2.32, 7.533, 8.082], [6.473, 6.124, 6.413], [8.878, 5.3, 6.66], [1.109, 0.936, 5.576], [4.096, 8.387, 9.835], [0.96, 6.769, 8.557], [9.624, 3.639, 8.83], [4.681, 8.892, 7.307], [5.628, 5.337, 7.564], [1.89, 1.83, 9.539], [3.78, 10.468, 5.498], [10.416, 9.005, 12.371], [3.596, -0.221, 18.408], [0.737, 9.978, 9.898], [5.907, 5.632, 23.938], [7.162, 2.13, 25.52], [5.958, 5.525, 21.689], [6.026, 2.263, 21.873], [8.63, 5.634, 24.125], [5.908, 2.131, 23.938], [5.87, 0.382, 25.894], [4.789, 3.287, 16.905], [5.868, 7.387, 25.894], [2.389, 9.713, 21.108], [7.828, 0.686, 18.919], [8.843, 7.371, 18.234], [0.615, 3.883, 25.886], [9.746, 7.383, 24.413], [6.463, 4.28, 17.106], [1.861, 7.226, 21.763], [5.15, 7.463, 22.157], [3.374, 3.884, 20.375], [8.839, 0.229, 20.621], [7.164, 9.129, 25.52], [7.131, 3.827, 21.552], [3.382, 2.134, 24.134], [5.91, 9.128, 23.936], [9.745, 3.883, 24.412], [0.616, 0.382, 25.887], [10.149, 9.178, 20.139], [8.632, 9.132, 24.126], [4.637, 3.84, 22.27], [7.303, 0.7, 21.846], [4.494, 7.386, 24.424], [9.854, 7.326, 22.222], [8.312, 7.381, 25.943], [3.057, 3.883, 25.946], [5.338, 9.62, 20.013], [5.869, 3.885, 25.895], [2.274, 1.937, 20.506], [8.309, 3.883, 25.938], [1.907, 9.132, 25.52], [9.983, 3.867, 22.3], [0.615, 7.383, 25.887], [6.726, 9.359, 17.048], [9.951, 1.938, 20.226], [6.076, 9.286, 21.848], [3.413, 3.457, 18.331], [0.644, 2.32, 21.841], [0.658, 5.627, 23.93], [4.751, 5.341, 20.14], [1.908, 5.63, 25.518], [7.164, 5.633, 25.519], [7.804, 8.893, 21.048], [4.684, 0.405, 22.257], [1.707, 8.354, 17.783], [9.745, 0.384, 24.414], [3.38, 9.135, 24.134], [3.056, 0.383, 25.949], [3.38, 5.634, 24.132], [0.655, 2.131, 23.932], [8.311, 0.381, 25.941], [4.496, 0.384, 24.425], [10.209, 0.353, 22.283], [8.881, 7.325, 20.217], [0.767, 8.903, 21.855], [3.659, 0.476, 20.369], [4.496, 3.885, 24.423], [3.54, 9.032, 16.03], [6.011, 0.12, 18.231], [1.986, 3.898, 21.976], [0.657, 9.128, 23.932], [8.628, 2.132, 24.126], [1.909, 2.132, 25.518], [3.054, 7.383, 25.947], [0.778, 5.531, 21.647], [6.406, 6.573, 10.686], [5.689, 1.526, 12.901], [2.142, 7.953, 13.964], [5.576, -0.722, 14.596], [5.462, 1.424, 16.857], [7.203, 6.303, 20.345], [9.978, 5.647, 20.092], [1.728, 1.985, 14.639], [8.392, 4.013, 15.144], [8.184, 3.768, 19.17], [0.074, 10.202, 14.682], [0.48, 5.992, 17.624], [5.037, 2.069, 20.116], [6.363, 6.853, 17.452], [6.737, 1.204, 10.631], [3.368, 7.519, 19.796], [9.618, 9.526, 17.06], [3.352, 0.551, 13.611], [9.881, 3.756, 17.098], [1.998, 5.246, 19.864], [4.783, 5.24, 13.024], [1.093, 2.306, 18.18], [1.589, 0.309, 16.831], [3.84, 3.716, 15.327]]}, "run_times": ["melt and quench of 2 cells with the learned potential PET-MAD, 64 runs (168 atoms): 2,013 to 5,289 s each on 4 vCPUs (AMD EPYC, Intel Xeon).", "r²SCAN relaxation, 127 runs (168 atoms): 137 to 1,746 s each on 16 vCPUs (AMD EPYC, Intel Xeon).", "HSE06 single point, 4 runs (168 atoms): 495 to 1,125 s each on 16 vCPUs (AMD EPYC, Intel Xeon).", "r²SCAN relaxation (168 atoms): 643 s on 16 vCPUs (AMD EPYC)."]}